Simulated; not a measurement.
{"formula": "InAlAs2", "space_group": "P-4m2", "property": "surface energy and band edges", "of": {"face": "(1 1 2)", "termination": "As, with InAl at 0.09 Å beneath it as cut"}, "method": {"name": "r²SCAN+rVV10 on a slab, with HSE06 for the band edges that are marked so", "program": "dft", "known_error": "In our tests on ten faces, ionisation energies were on average 0.4 eV off in HSE06 and 0.8 in r²SCAN, and up to 1.1 and 1.7 too low (MgO), and seven faces' affinities 0.3 and 0.4 eV off on average, and up to 0.9 and 1.2; the surface energy is untested."}, "notes": ["The cut breaks 4.1 Al–As (2.47 Å) and 4.1 In–As (2.61 Å) bonds per nm², for the two new faces together.", "The slab is bare and stoichiometric. A learned potential (PET-OMat) chose its cut and starting positions, from which r²SCAN+rVV10 relaxed it, with its middle held. A reconstruction may have been missed.", "The remaining notes are on the crystal's structure and ground state.", "The gap in r²SCAN+rVV10 is typically 20 to 30% too narrow, by our tests."], "caution": "The crystal's structure or ground state is in some doubt; see the notes after the results.", "structure": {"cell": {"a": 4.144, "c": 5.875}, "sites": [["In", "1a", 0, 0, 0], ["Al", "1c", 0.5, 0.5, 0.5], ["As", "2g", 0, 0.5, 0.2714]], "relaxed_in": "r²SCAN+rVV10", "starting_structure": "a calculated one, made by putting other elements into a structure from the Materials Project or the Crystallography Open Database and relaxing it with the learned potential PET-OMat", "slab": {"atoms": 40, "thickness_A": 20.7, "surface_cell": {"a": 5.86, "b": 8.3, "gamma": 90.0}}}, "values": {"surface_energy_J_per_m2": 0.82, "ionisation_energy_eV": 5.26, "electron_affinity_eV": 4.03, "ionisation_energy_hse06_eV": 5.41, "electron_affinity_hse06_eV": 3.87, "gap_at_face_eV": 1.24, "tensile_surface_stress_averaged_over_directions_N_per_m": 0.6, "outer_atoms_move_out_from_slab_middle_A": {"As": 0.26}}, "ground_state": {"method": "r²SCAN+rVV10", "program": "dft", "energy_above_hull_meV_per_atom": 12, "magnetic_order": "none"}, "notes_on_the_results": {"notes": ["The remaining notes are on the crystal's structure and ground state.", "Another structure of this formula, one from Alexandria in space group I-42d, lies 12 meV per atom below the crystal."]}, "run_times": {"this_property": ["The learned potential PET-OMat, first guess at the structure, which DFT may not use (4 atoms): 10 s on 4 vCPUs (AMD EPYC).", "The learned potential PET-OMat, screening and relaxations of candidate slabs, 3 runs (at most 128 atoms): from 27 s (1 face) to 2.7 min (12 faces) on 16 vCPUs, summing to 3.8 min.", "r²SCAN+rVV10 single point, 5 runs (cell with vacuum): from 12 s (28 atoms, 12 k-points) to 30 s (40 atoms, 12 k-points) on 16 vCPUs (AMD EPYC), summing to 95 s.", "r²SCAN+rVV10 single point, 8 runs: from 5 s (4 atoms, 144 k-points) to 50 s (24 atoms, 16 k-points, cell with vacuum) on 4 vCPUs, summing to 2.9 min.", "r²SCAN+rVV10 relaxation in a fixed cell, 4 runs (cell with vacuum): from 11 s (16 atoms, 12 k-points, 5 steps) to 33 s (40 atoms, 6 k-points, 6 steps) on 16 vCPUs (AMD EPYC), summing to 84 s.", "r²SCAN+rVV10 relaxation in a fixed cell, 2 runs (cell with vacuum, 5 steps): 33 s (24 atoms, 9 k-points) and 45 s (28 atoms, 6 k-points) on 4 vCPUs (Intel Xeon).", "r²SCAN+rVV10 single point with band energies, 3 runs (cell with vacuum): from 33 s (32 atoms, 16 k-points, bands at 17 k-points) to 66 s (40 atoms, 12 k-points, bands at 22 k-points) on 16 vCPUs (AMD EPYC), summing to 2.4 min.", "r²SCAN+rVV10 single point with band energies, 2 runs (4 atoms, bands at 1 k-point): 6 s (64 k-points) and 7 s (245 k-points) on 4 vCPUs (AMD EPYC).", "HSE06 single point with band energies (4 atoms, 245 k-points, bands at 4 k-points): 21 s on 16 vCPUs (AMD EPYC).", "HSE06 single point, 3 runs (cell with vacuum): from 92 s (16 atoms, 9 k-points) to 13 min (28 atoms, 6 k-points) on 16 vCPUs (AMD EPYC), summing to 18 min.", "Together these used 7.6 vCPU-hours.", "These runs were for 3 cuts of its faces together."]}}